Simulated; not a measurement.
{"formula": "Fe2GeO5", "space_group": "P-1", "property": "band gap and magnetic moments under pressure", "method": {"name": "r²SCAN+U (U = 2.5 eV on Fe), from cells of slightly less and more volume with the shape and atoms relaxed, at 0 K", "program": "dft", "known_error": "In our tests of r²SCAN on nine mostly stiff crystals without moments, the gap's dE/d ln V was on average 1.0 eV from the measured one and its dE/dP 7 meV per GPa, though a soft crystal's error per GPa can be many times that, and those tests say nothing of a magnet's slopes."}, "notes": ["The remaining notes are on the crystal's structure and ground state.", "In our tests on oxides, the gap in r²SCAN with a U missed measured ones by 0.5 eV on average, and was about as often too wide as too narrow.", "r²SCAN+U can choose the wrong magnetic order, or give one to a crystal that really has none."], "caution": "Some of these results are doubtful; see the notes after them.", "values": {"gap_slope_with_pressure_meV_per_GPa": 2.8, "gap_slope_with_log_volume_eV": -0.4, "least_direct_gap_slope_with_log_volume_eV": 0.56, "log_moment_slope_with_log_volume": 0.04, "hydrostatic_bulk_modulus_GPa": 142}, "structure": {"cell": {"a": 5.939, "b": 7.556, "c": 8.384, "alpha": 74.11, "beta": 90.43, "gamma": 78.92}, "sites": [["Fe", "2i", 0.0402, 0.3327, 0.2962], ["Fe", "2i", 0.1348, 0.905, 0.3827], ["Fe", "2i", 0.3308, 0.1131, 0.0795], ["Fe", "2i", 0.4503, 0.7049, 0.6984], ["Ge", "2i", 0.2101, 0.7035, 0.0626], ["Ge", "2i", 0.3163, 0.2889, 0.6662], ["O", "2i", 0.0337, 0.2948, 0.0566], ["O", "2i", 0.0706, 0.2827, 0.5522], ["O", "2i", 0.1378, 0.8775, 0.6301], ["O", "2i", 0.1632, 0.8949, 0.1497], ["O", "2i", 0.2614, 0.4982, 0.7281], ["O", "2i", 0.2591, 0.5014, 0.235], ["O", "2i", 0.3168, 0.1251, 0.3139], ["O", "2i", 0.3733, 0.1047, 0.8519], ["O", "2i", 0.4419, 0.7148, 0.9345], ["O", "2i", 0.4465, 0.7281, 0.4558]], "relaxed_in": "r²SCAN+U (U = 2.5 eV on Fe)", "starting_structure": "a calculated one from the Materials Cloud three-dimensional crystals database, as copied in the data set Massive Atomic Diversity"}, "ground_state": {"method": "r²SCAN+U", "program": "dft", "energy_above_hull_meV_per_atom": 28, "band_gap_eV": 2.0, "magnetic_order": "ferrimagnetic"}, "notes_on_the_results": {"notes": ["With 2% less and more volume (steps of 0.02 in ln V), and the shape and atoms relaxed, in the same magnetic order, the pressure changes by +2.95 and −2.74 GPa, which is a bulk modulus of 142 GPa. Each 1% of volume changes a by 0.33%, b by 0.38% and c by 0.30%, and the angles too.", "The r²SCAN+U gap changes by +7 meV when squeezed and by −9 meV when stretched, so dE/d ln V is −0.40 eV and dE/dP is 2.8 meV per GPa.", "The least direct gap changes by −12 meV when squeezed and by +10 meV when stretched, so its dE/d ln V is 0.56 eV and its dE/dP is −3.9 meV per GPa.", "The integral of the spin density's size, which is 1.16 μB per atom, changes by −0.09% when squeezed and by +0.08% when stretched, so d ln m/d ln V is 0.04.", "A slope of under 1 eV in the volume is within the method's error, so even its sign is unsure.", "The remaining notes are on the crystal's structure and ground state.", "Its opposed Fe moments are equal, as in an antiferromagnet, and it counts as ferrimagnetic only because no symmetry relates their sites.", "In rougher runs, whose k-points may differ, another magnetic order has nearly the lowest one's energy, and a gap in r²SCAN+U that is about 0.3 eV wider."]}, "run_times": {"this_property": ["r²SCAN+U relaxation in a fixed cell, 9 runs (32 atoms, 120 k-points, spin-polarised): from 79 s (2 steps) to 2.8 min (5 steps) on 16 vCPUs (AMD EPYC), summing to 18 min.", "r²SCAN+U single point with band energies, 3 runs (32 atoms, 120 k-points, spin-polarised): from 67 s (bands at 79 k-points) to 77 s (bands at 80 k-points) on 16 vCPUs (AMD EPYC), summing to 3.6 min.", "Together these used 5.6 vCPU-hours."]}}